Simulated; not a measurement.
{"formula": "Mg4Ru2GeSi", "space_group": "P-6m2", "property": "electric field gradients and quadrupole couplings", "method": {"name": "r²SCAN", "program": "dft", "known_error": "In our tests on 74 crystals, 83 quadrupole couplings of various elements lay typically 10% from the measured ones, and within 25% four times in five, though small ones can be far off."}, "notes": ["The gradients are for atoms at rest. Vzz is the tensor's principal value of largest size. A coupling is the size of eQVzz/h, for the isotope's tabulated quadrupole moment Q (Stone, IAEA, INDC(NDS)-0833, 2021). A site's number counts its element's sites in the structure's order."], "structure": {"cell": {"a": 4.201, "c": 8.97}, "sites": [["Mg", "2g", 0, 0, 0.3352], ["Mg", "2h", "1/3", "2/3", 0.169], ["Ru", "1a", 0, 0, 0], ["Ru", "1d", "1/3", "2/3", 0.5], ["Ge", "1e", "2/3", "1/3", 0], ["Si", "1f", "2/3", "1/3", 0.5]], "relaxed_in": "r²SCAN", "starting_structure": "a calculated one from the Open Quantum Materials Database"}, "values": {"sites": {"Mg1": {"Vzz_1e21_V_per_m2": -0.32, "asymmetry": 0.0, "Vzz_axis": "along c (along its bonds to Mg and Ru)", "isotope": "25Mg", "quadrupole_coupling_size_MHz": 1.52, "highest_NQR_line_MHz": 0.455}, "Mg2": {"Vzz_1e21_V_per_m2": -0.53, "asymmetry": 0.0, "Vzz_axis": "along c (along its bonds to Mg and Ru)", "isotope": "25Mg", "quadrupole_coupling_size_MHz": 2.56, "highest_NQR_line_MHz": 0.767}, "Ru1": {"Vzz_1e21_V_per_m2": -5.05, "asymmetry": 0.0, "isotope": "101Ru", "quadrupole_coupling_size_MHz": 56.2, "highest_NQR_line_MHz": 16.9}, "Ru2": {"Vzz_1e21_V_per_m2": -4.85, "asymmetry": 0.0, "isotope": "101Ru", "quadrupole_coupling_size_MHz": 53.9, "highest_NQR_line_MHz": 16.2}, "Ge": {"Vzz_1e21_V_per_m2": 17.8, "asymmetry": 0.0, "isotope": "73Ge", "quadrupole_coupling_size_MHz": 84.5, "highest_NQR_line_MHz": 14.1}, "Si": {"Vzz_1e21_V_per_m2": 6.81, "asymmetry": 0.0}}}, "ground_state": {"method": "r²SCAN", "program": "dft", "energy_above_hull_meV_per_atom": 66, "magnetic_order": "none"}, "notes_on_the_results": {"notes": ["At Ru1, Ru2, Ge and Si, a coarser mesh of k-points may change the gradient by up to a quarter, or by 0.04 × 10²¹ V/m² where it is small."]}, "run_times": {"this_property": ["r²SCAN single point with electric field gradients (8 atoms, 3,267 k-points): 14 s on 16 vCPUs (AMD EPYC).", "r²SCAN single point with electric field gradients (8 atoms, 1,575 k-points): 23 s on 4 vCPUs (AMD EPYC).", "Together these used 5.3 vCPU-minutes."]}}